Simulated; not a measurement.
{"formula": "CsKAuSb", "space_group": "P2_1/m", "property": "spin–orbit splittings at the band edges", "method": {"name": "r²SCAN with spin–orbit coupling", "program": "dft", "known_error": "In our tests on 11 semiconductors with no atom heavier than tellurium, r²SCAN's split-off energies were typically 5% under the measured ones (in Carrier and Wei, arXiv:cond-mat/0403409), while its gaps are usually too narrow, and its spin splittings have had only one test against measurement (Sakano et al., arXiv:1205.3005)."}, "notes": ["The bands, and so the gap, were made self-consistent with spin–orbit coupling, with no atom moved.", "The crystal has an inversion, which with time reversal keeps every level twofold, so no band's spins are split.", "Coordinates of k are in the reciprocal axes of the conventional cell.", "The remaining notes are on the crystal's structure and ground state.", "Without spin–orbit coupling, a narrow gap in r²SCAN+rVV10 of a compound of Sb, Te, Hg or Tl can be too wide as well as too narrow."], "structure": {"cell": {"a": 6.27, "b": 6.728, "c": 7.402, "beta": 110.18}, "sites": [["Cs", "2e", 0.4491, 0.25, 0.8521], ["K", "2e", 0.805, 0.25, 0.5414], ["Au", "2a", 0, 0, 0], ["Sb", "2e", 0.2009, 0.25, 0.285]], "relaxed_in": "r²SCAN+rVV10", "starting_structure": "a calculated one from the Open Quantum Materials Database"}, "values": {"r²SCAN_gap_without_the_coupling_eV": 0.95, "r²SCAN_gap_with_the_coupling_eV": 0.89, "valence_top_at": "zone-boundary point k = (0, 0, 0.5)", "conduction_bottom_at": "Γ", "valence_spin_splitting_meV": 0, "valence_spin_splitting_coefficient_α_eV_Å": 0, "conduction_spin_splitting_meV": 0, "conduction_spin_splitting_coefficient_α_eV_Å": 0}, "ground_state": {"method": "r²SCAN+rVV10", "program": "dft", "energy_above_hull_meV_per_atom": 0, "magnetic_order": "none"}, "notes_on_the_results": {"notes": ["Without the coupling, neither edge is a threefold level that lies clear of the other bands, so no split-off energy is given."]}, "run_times": {"this_property": ["r²SCAN single point, 2 runs (8 atoms): 11 s (36 k-points) and 20 s (150 k-points) on 4 vCPUs (Intel Xeon).", "r²SCAN single point with band energies (8 atoms, 72 k-points, bands at 127 k-points): 11 s on 16 vCPUs (Intel Xeon).", "r²SCAN single point with band energies (8 atoms, 72 k-points, bands at 10 k-points): 13 s on 4 vCPUs (Intel Xeon).", "r²SCAN+SOC single point with band energies (8 atoms, 48 k-points, with a search for the band edges over many further k-points): 23 s on 16 vCPUs (Intel Xeon).", "Together these used 12 vCPU-minutes."]}}